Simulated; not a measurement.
{"formula": "C3H5F5N2Ti", "space_group": "P-1", "property": "orbital make-up of the electronic states", "method": {"name": "r²SCAN+rVV10, with Löwdin's projections of the states", "program": "our DFT code", "known_error": "In our tests on 61 crystals, our DFT code and VASP agreed within 0.05 eV on a centre and 1 point on a share nine times in ten, but another choice of orbitals often changes a share by 10 to 60% of itself, and typically moves a centre by 0.1 eV, or by 0.3 for an early metal's d and 0.7 for a metal's p."}, "notes": ["Our DFT code projects the states on free atoms' orbitals, made orthogonal by Löwdin's method, and our own script averages over energy, so counts and shares are approximate.", "A shell's centre is the mean energy of the middle 80% of its filled states, over all its element's atoms, and its marks are the means around their 10% and 90% points. Its count includes its share of the bonds, so a formally empty shell has one too.", "Energies are from the valence-band top, and states are counted down to −12 eV. A shell may have gaps between its marks, so its centre is a mean and needn't be a level. Weight in a distant band can pull a mark far out, and the centre too.", "The shares of the highest filled and the lowest empty state are means over any states that are degenerate with them. Those within 0.3 eV can differ, since a flatter band nearby can outweigh that state.", "The rest of the states lies in shells that aren't named, such as most elements' outer s, or in no orbital, as between the atoms. Most metals' empty p shells aren't projected on, so their neighbours' counts and shares take in part of that weight.", "The remaining notes are on the crystal's structure and ground state.", "In a crystal of molecules, the gap in r²SCAN+rVV10 was typically 35 to 45% narrower than by G₀W₀ in our tests."], "caution": "Some of these results are doubtful; see the notes after them.", "structure": {"cell": {"a": 8.434, "b": 9.914, "c": 10.027, "alpha": 119.21, "beta": 91.96, "gamma": 112.46}, "sites": [["Ti", "2i", 0.1759, 0.3738, 0.1827], ["Ti", "2i", 0.2147, 0.0038, 0.8224], ["C", "2i", 0.1755, 0.3858, 0.6041], ["C", "2i", 0.2021, 0.8045, 0.2471], ["C", "2i", 0.22, 0.3734, 0.7279], ["C", "2i", 0.3418, 0.6516, 0.8124], ["C", "2i", 0.3342, 0.0898, 0.3633], ["C", "2i", 0.3403, 0.0553, 0.4784], ["N", "2i", 0.2523, 0.5598, 0.6604], ["N", "2i", 0.2479, 0.9322, 0.2216], ["N", "2i", 0.2577, 0.8775, 0.4028], ["N", "2i", 0.3233, 0.5402, 0.855], ["H", "2i", 0.0987, 0.2871, 0.4829], ["H", "2i", 0.1315, 0.6675, 0.1581], ["H", "2i", 0.1869, 0.2615, 0.7353], ["H", "2i", 0.2248, 0.916, 0.1131], ["H", "2i", 0.2441, 0.6119, 0.5964], ["H", "2i", 0.2428, 0.811, 0.4567], ["H", "2i", 0.3798, 0.5746, 0.965], ["H", "2i", 0.3794, 0.2101, 0.3687], ["H", "2i", 0.3946, 0.1401, 0.6053], ["H", "2i", 0.4174, 0.7908, 0.8868], ["F", "2i", 0.0168, 0.6336, 0.9184], ["F", "2i", -0.0004, 0.2071, 0.2258], ["F", "2i", 0.079, 0.0006, 0.6745], ["F", "2i", 0.1252, 0.1531, 0.979], ["F", "2i", 0.193, 0.5562, 0.3724], ["F", "2i", 0.2899, 0.8592, 0.6744], ["F", "2i", 0.3094, 0.9935, 0.9845], ["F", "2i", 0.3312, 0.4998, 0.1192], ["F", "2i", 0.3436, 0.3472, 0.2722], ["F", "2i", 0.4108, 0.1949, 0.8652]], "relaxed_in": "r²SCAN+rVV10", "starting_structure": "a measured one from the Crystallography Open Database"}, "values": {"filled_shells": {"Ti 3d": {"electrons_per_atom": 1.7, "centre_eV": -5.05, "lower_mark_eV": -6.1, "upper_mark_eV": -4.1}, "C 2p": {"electrons_per_atom": 2.7, "centre_eV": -4.9, "lower_mark_eV": -9.6, "upper_mark_eV": -0.3}, "N 2p": {"electrons_per_atom": 3.6, "centre_eV": -6.26, "lower_mark_eV": -11.0, "upper_mark_eV": -2.1}, "H 1s": {"electrons_per_atom": 0.6, "centre_eV": -7.15, "lower_mark_eV": -10.9, "upper_mark_eV": -5.0}, "F 2p": {"electrons_per_atom": 5.5, "centre_eV": -3.92, "lower_mark_eV": -5.6, "upper_mark_eV": -2.9}}, "shares_within_0.3_eV_of_the_valence_band_top_percent": {"C 2p": 93, "N 2p": 5, "F 2p": 1, "the rest": 1}, "shares_within_0.3_eV_of_the_conduction_band_bottom_percent": {"Ti 3d": 84, "F 2p": 14, "the rest": 2}, "shares_of_the_highest_filled_state_percent": {"C 2p": 93, "N 2p": 5, "F 2p": 1}, "shares_of_the_lowest_empty_state_percent": {"Ti 3d": 86, "F 2p": 12, "the rest": 2}}, "ground_state": {"method": "r²SCAN+rVV10", "program": "our DFT code", "energy_above_hull_meV_per_atom": 114, "magnetic_order": "none"}, "notes_on_the_results": {"notes": ["What a shell has below the lowest energy that is counted, as in the 2s bands of N, O and F, is left out, so its count can be short. That limit may run through a band here, so the marks and centres of N 2p and H 1s may depend on it."]}, "run_times": {"this_property": ["Our DFT code, r²SCAN+rVV10 single point with density of states (64 atoms, 48 k-points, 448-point k-mesh for the density of states): 8.8 min on 16 vCPUs (Intel Xeon)."]}}